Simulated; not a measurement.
{"formula": "Sc12Co6Pd", "space_group": "Im-3", "property": "magnetic moments under pressure", "method": {"name": "r²SCAN, from cells of slightly less and more volume with the shape and atoms relaxed, at 0 K", "program": "dft", "known_error": "In our tests of r²SCAN on three strongly magnetic metals, the net moment's fall with pressure was within 12% of the measured one in two of them, but three times too small in YFe₂, and in 29 crystals whose d ln m/d ln V was 1 or more, another meta-GGA found no magnetic order in half, and typically differed by a factor of two in the rest."}, "notes": ["The remaining notes are on the crystal's structure and ground state.", "r²SCAN puts the magnetic metals Cr, Fe and Co too low in energy beside many of their compounds, so one that has been made can seem unstable, most of all where that element is among its competing phases.", "r²SCAN can give a metal moments that are too large, or that the real one lacks, and can choose the wrong order."], "values": {"log_moment_slope_with_log_volume": 5.3, "hydrostatic_bulk_modulus_GPa": 75.4}, "structure": {"cell": {"a": 8.905}, "sites": [["Sc", "24g", 0, 0.1943, 0.2936], ["Co", "12e", 0.1201, 0, 0.5], ["Pd", "2a", 0, 0, 0]], "relaxed_in": "r²SCAN", "starting_structure": "a calculated one from the Alexandria database"}, "ground_state": {"method": "r²SCAN", "program": "dft", "energy_above_hull_meV_per_atom": 86, "magnetic_order": "ferrimagnetic"}, "notes_on_the_results": {"notes": ["With 2% less and more volume (steps of 0.02 in ln V), and the shape and atoms relaxed, in the same magnetic order, the pressure changes by +1.57 and −1.44 GPa, which is a bulk modulus of 75.4 GPa.", "The integral of the spin density's size, which is 0.50 μB per atom, changes by −11.17% when squeezed and by +10.03% when stretched, so d ln m/d ln V is 5.30. The net moment changes by +0.072 and −0.102 μB per formula unit."]}, "run_times": {"this_property": ["r²SCAN relaxation in a fixed cell, 3 runs (19 atoms, 256 k-points, spin-polarised): from 36 s to 66 s (both of those: 3 steps) on 16 vCPUs, summing to 2.5 min."]}}